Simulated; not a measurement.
{"formula": "SrLaRh2N2", "space_group": "P-4m2", "property": "optical response and colour of a metal", "method": {"name": "r²SCAN", "program": "dft", "known_error": "In our tests on 21 metals, its reflectance near 633 nm missed the measured one by 4 percentage points in the median, but by 19 to 28 in copper, TiN and AuAl₂, and in an earlier test by 38 in VN."}, "notes": ["The spectrum is that of independent particles, without local fields or spin–orbit coupling. The free electrons' damping isn't calculated, but taken as 0.1 eV. The transitions between bands are smeared by 0.1 eV, and their lifetimes, which would smooth peaks and dips, are left out.", "A reflectance is a flat surface's at normal incidence, and the colour is that of its mirror reflection in daylight. They and ε are means over polarisations. The film is free-standing and has that mean ε, and the sunlight is AM1.5G. The sphere is far smaller than the wavelength, and a value for a range is a mean over photon energy. The dip is the lowest clear local minimum from 390 to 750 nm, and its place is only rough.", "r²SCAN misplaces the f levels of La, so the transitions from or to them are unreliable.", "The lowest plasmon is taken as the first energy at which ε₁ rises through zero with an ε₂ under 2, or under 5 if that zero is sharp. The strongest peak of energy loss can lie far higher. Over 8 eV ε₁ often grazes zero, so the plasmon can be many eV wide, and another zero could have counted. Its energy hasn't been tested against measurement."], "structure": {"cell": {"a": 3.802, "c": 7.57}, "sites": [["Sr", "1a", 0, 0, 0], ["La", "1d", 0, 0, 0.5], ["Rh", "2f", 0.5, 0.5, 0.2612], ["N", "2g", 0, 0.5, 0.2589]], "relaxed_in": "r²SCAN", "starting_structure": "a calculated one from the Open Quantum Materials Database"}, "values": {"unscreened_plasma_energy_of_free_electrons_eV": 4.69, "least_unscreened_plasma_energy_over_polarisations_eV": 1.0, "polarisation_of_plasmon_and_onset": "across c", "lowest_plasmon_eV": 12.16, "interband_onset_eV": null, "reflectance_percent": {"450 nm": 49, "550 nm": 49, "633 nm": 46, "650 nm": 48}, "permittivity_at_633_nm": {"ε1": 2.4, "ε2": 8.3}, "dip_in_reflectance": {"wavelength_nm": 600, "reflectance_percent": 43}, "interband_ε2": {"0.5 eV": 23, "0.75 eV": 16, "1 eV": 12, "1.25 eV": 9.0, "1.5 eV": 8.0, "2 eV": 8.2, "3 eV": 6.7, "5 eV": 5.0}, "colour_CIELAB": {"L*": 75, "a*": -5, "b*": -1, "C*": 6}, "sunlight_absorbed_by_an_opaque_piece_percent": 47, "daylight_through_a_10_nm_film_percent": 36, "width_of_hyperbolic_range_eV": 0.25, "absorption_of_a_small_sphere_in_water_um2_per_um3": {"400 to 700 nm": 27, "700 to 1350 nm": 7.5}, "mean_interband_ε2_from_800_to_2500_nm": 13}, "ground_state": {"method": "r²SCAN", "program": "dft", "energy_above_hull_meV_per_atom": 0, "magnetic_order": "none"}, "notes_on_the_results": {"notes": ["The free electrons' plasma energy is 4.69 eV (5.7 across c and 1.0 along c). The plasmon is given for light polarised across c, where the crystal conducts best. That polarisation's ε₁ first rises through zero at 3.17 eV, but with an ε₂ of 4.5 that is too damped to count as a plasmon. With such a loss a zero counts only if its width is under a fifth of its energy, and this one's width is 1.66 eV. The lowest zero that is sharp, or has little loss, is the plasmon at 12.16 eV.", "Up to 8 eV, the mean ε₂ of the transitions between bands has local peaks of 14 at 2.4 eV and 6.0 at 4.8 eV. For light polarised across c, the ε₂ of the transitions between bands is already over 1 at 0.3 eV, the lowest energy that is looked at, so no onset is given. A clear window, in which it stays under 1 just above the plasmon, is looked for only where the plasmon lies under 5 eV.", "At 633 nm, by axis, ε is −3.5 + 9.2i across c and 14 + 6.6i along c. Depending on the polarisation, it reflects 51% across c and 37% along c, a contrast of 14 points.", "Between 0.5 and 5 eV, a small sphere of it in water absorbs with its most prominent peak at 4.16 eV, where its cross-section for each volume is 52 μm² per μm³ and ε is 0.04 + 5.4i for the polarisation that absorbs most. The sphere's plasmon needs ε₁ near −3.5 and a small ε₂.", "From 1.14 eV to 1.39 eV the crystal is hyperbolic: ε₁ is negative for one polarisation and positive for another, and in both larger in size than ε₂. The loss matters least at 1.32 eV, where ε is −13 + 10i across c and 8.7 + 7.0i along c. Its lower end is set by the positive ε₁, and just beyond it ε is 8.5 + 8.5i along c. Its upper end is set by the negative ε₁, and just beyond it ε is −9.6 + 9.8i across c."]}, "run_times": {"this_property": ["r²SCAN single point with independent-particle optics (6 atoms, 512 k-points, 94 bands, k·p interpolation between the k-points): 65 s on 4 vCPUs (AMD EPYC)."]}}